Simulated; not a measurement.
{"material": "amorphous SiO₂/largely crystalline HfO₂ with an oxide layer of 75% Sr and 25% Nd", "family": "dipole layers between amorphous silica and largely crystalline hafnia", "design": {"dopant": "Nd", "codopant": "Sr", "share": 75}, "added_cations_1e14_per_cm2": {"Nd": 1.81, "Sr": 5.44}, "method": "Learned potentials made this structure. NEP89 quenched the two films, and PET-MAD relaxed them, and then, with every mass set to 25 u, melted the middle of the stack at 5000 K, held it at 3200 K for 4.5 ps, cooled it to 1400 K in 9 ps and then to 100 K, and relaxed it. r²SCAN in our DFT code at 500 eV (PAW, Γ point, dipole correction) then relaxed it for up to 12 steps, towards 0.12 eV/Å. Atoms tagged 0 stayed where the potentials put them, and those tagged 2 moved as one body. The undoped stacks' and crystalline oxides' values were calculated beforehand in our DFT code, with the same PAW files. A threshold shift is the vacuum step of a blank, which is the same stack with a layer of HfO₂, less this stack's. The learned potential is poor for open 4f shells, so it melted La in place of Nd, and only the DFT relaxation tells the two apart. There Nd is trivalent, with its 4f electrons held in the core, so their levels are left out of the gap.", "check_against_measurements": "This method missed its check: for six elements, differences between mean shifts were 0.32 V off, where 0.25 was allowed and predicting no change gives 0.44. That supports a large change's direction, and not its size. The other quantities are unchecked. No measured shift was compared for Nd. Measured with Sr alone, in other stacks: the most negative of five caps of unknown dose (Kirsch et al., Applied Physics Letters, 2008), whose shifts were 0.25 to 0.6 V in size (Sivasubramani et al., VLSI Symposium 2007).", "limits": "There is no silicon channel, gate metal or fixed charge, and the layer was put at the interface by hand. The potentials have no explicit long-range electrostatics. PET-MAD's energies favour large dipoles more than r²SCAN's do, so it probably exaggerates differences between layers. The slab's free faces can set its gap. The melt's height is fixed by an assumed volume for each oxide, which the added thickness mostly repeats.", "note": "This is one small glass. Its step scatters from glass to glass by 0.6 to 1.2 V, depending on the layer, so only the mean of many is a prediction. A state's shares are as our DFT code divides it among the atoms, and another division would give other shares.", "caution": "Some of these results are doubtful; see the notes after them.", "zero_of_the_shifts": "The blank only adds HfO₂ to HfO₂, which should shift nothing, yet its vacuum step lies 0.26 ± 0.05 V from that of the stack with no layer, for an unknown cause. So the zero of these shifts is unsure by about that much, and those from the blank were mostly more negative than the measured ones.", "threshold_shift_of_all_cells_V": {"mean": -0.955, "standard_error": 0.083, "cells": 128, "mean_from_the_stack_with_no_layer": -0.69}, "r2SCAN": {"vacuum_step_hafnia_less_silica_eV": 0.141, "slab_gap_eV": 3.268, "highest_filled_state_shares": {"O": 0.94, "Si": 0.0, "Hf": 0.04, "Sr": 0.02, "Nd": 0.0}, "lowest_empty_state_shares": {"O": 0.68, "Si": 0.23, "Hf": 0.0, "Sr": 0.06, "Nd": 0.02}, "threshold_shift_V": -1.569, "largest_force_left_eV_per_angstrom": 0.098, "dopants": {"Nd": {"effective_coordination_number": 5.31, "oxygen_bond_angstrom": 2.393, "share_of_its_oxygens_on_Si": 0.5, "share_of_its_oxygens_on_Hf": 0.4}, "Sr": {"effective_coordination_number": 4.68, "oxygen_bond_angstrom": 2.488, "share_of_its_oxygens_on_Si": 0.43, "share_of_its_oxygens_on_Hf": 0.52}}, "Si_O_Si_bridges": 44, "oxygens_on_one_Si": 8, "O_O_bonds": 0}, "structure_from_the_learned_potentials": {"cell_angstrom": [10.5, 10.5, 29.0], "elements": "O Si Si Si O O O Si O O O Si Si O Si O Si Si Si O Si O O Si O O O Si Si O O O O O Si O O Si O O Si O O O O Si O O Si O O O O Si O Si O O O Si Si O O Si O O O O O O O O O O O O O O O Hf O O O Hf O O O Hf O O Hf O Hf O O O O Hf O O O Hf O O Hf O O Hf Hf Hf O O O Hf O Hf O O O O O Hf Hf Hf Hf O O O Hf Hf O O Hf O O O Hf Hf Hf O Hf O O O Sr Sr O Sr Nd O O Sr O Sr O O O Nd O Sr O", "tags": "00111100000110111001000110100110001110100111110011010100111110001101111012212111111212121221211121122221122121122121221212122111122212221121222111111111111111111", "positions_angstrom": [[3.377, 3.662, 5.789], [4.443, 4.417, 6.772], [6.908, 6.254, 8.994], [4.023, 10.264, 12.741], [9.53, 10.106, 13.861], [2.275, 8.004, 10.956], [4.053, 10.207, 8.237], [3.452, 9.07, 7.234], [10.32, 10.194, 5.602], [0.429, 7.787, 6.885], [9.6, 4.135, 7.1], [5.2, 7.573, 13.231], [4.78, 10.003, 9.769], [0.727, 4.237, 5.145], [7.847, 6.646, 11.909], [4.109, 0.208, 11.092], [0.722, 7.664, 11.035], [1.226, 7.245, 8.234], [0.24, 4.218, 8.219], [2.108, 3.083, 14.757], [5.361, 7.169, 6.717], [0.87, 9.965, 8.057], [9.397, 2.346, 5.111], [9.192, 9.302, 12.54], [0.335, 1.434, 10.058], [4.699, 8.564, 6.33], [8.3, 1.942, 10.613], [9.644, 3.925, 5.513], [10.428, 0.563, 8.732], [4.004, 6.895, 12.341], [8.997, 10.35, 9.167], [4.219, 6.012, 6.65], [7.773, 5.666, 7.744], [6.551, 6.678, 5.725], [0.626, 3.663, 15.231], [4.294, 3.613, 10.99], [9.977, 3.848, 9.573], [0.819, 9.331, 6.557], [4.268, 1.152, 13.509], [2.749, 7.837, 8.072], [1.814, 3.294, 5.991], [8.603, 7.802, 12.752], [5.291, 9.172, 12.933], [6.432, 6.616, 12.672], [7.768, 6.855, 10.288], [3.698, 7.306, 10.788], [6.019, 4.172, 6.38], [0.948, 5.666, 8.33], [7.889, 0.339, 10.223], [6.334, 0.153, 9.743], [9.992, 1.498, 7.479], [0.06, 8.962, 11.731], [1.41, 1.772, 5.581], [4.484, 4.574, 9.772], [2.364, 9.515, 6.106], [7.235, 5.285, 6.235], [6.069, 5.062, 9.688], [2.686, 9.618, 13.336], [0.299, 7.717, 9.49], [9.825, 2.623, 10.592], [10.201, 4.918, 12.522], [4.112, 3.984, 8.297], [5.928, 7.349, 8.245], [10.37, 1.303, 5.897], [0.438, 6.187, 11.748], [10.29, 3.338, 11.98], [1.483, 3.366, 7.589], [8.072, 10.086, 11.638], [4.735, 8.424, 10.212], [0.303, 4.866, 14.02], [3.632, 5.975, 9.915], [8.346, 4.826, 5.118], [1.789, 0.093, 16.216], [3.386, 5.358, 22.071], [10.384, 0.107, 22.068], [8.603, 1.49, 20.26], [6.884, 7.885, 21.881], [6.848, 4.21, 17.917], [6.352, 2.844, 14.491], [3.568, 7.99, 19.784], [5.115, 6.675, 20.241], [1.357, 4.054, 19.653], [1.668, 1.454, 20.184], [10.385, 3.884, 23.457], [0.492, 9.343, 18.696], [8.634, 2.59, 23.828], [8.792, 3.958, 19.46], [1.635, 1.22, 22.351], [5.124, 3.956, 19.752], [5.134, 7.842, 23.836], [3.386, 3.882, 23.454], [5.15, 9.232, 20.114], [5.137, 1.219, 22.351], [10.302, 6.546, 18.279], [1.704, 6.993, 20.104], [7.03, 1.508, 18.144], [3.384, 2.631, 21.867], [8.606, 0.105, 18.521], [5.226, 1.489, 20.177], [1.639, 5.03, 23.888], [3.385, 0.104, 22.065], [8.635, 6.476, 22.368], [1.634, 2.59, 23.821], [0.822, 4.404, 16.636], [1.72, 5.765, 17.905], [8.635, 10.286, 23.885], [10.386, 5.36, 22.075], [6.831, 8.088, 19.767], [10.384, 9.139, 23.463], [1.647, 0.428, 18.203], [3.638, 6.919, 18.084], [5.135, 2.589, 23.823], [10.378, 2.635, 21.87], [8.36, 5.594, 18.203], [5.136, 5.029, 23.886], [10.284, 7.866, 19.81], [10.376, 7.886, 21.882], [8.632, 7.843, 23.843], [3.263, 9.617, 18.53], [6.884, 2.633, 21.868], [4.95, 7.19, 14.739], [8.634, 1.223, 22.353], [6.92, 2.87, 19.616], [5.137, 6.471, 22.364], [6.886, 3.882, 23.456], [9.002, 10.017, 16.727], [3.225, 4.425, 18.201], [3.381, 1.728, 18.162], [5.164, 0.215, 18.568], [3.385, 9.138, 23.46], [6.887, 5.358, 22.073], [1.636, 10.285, 23.882], [10.367, 2.755, 19.786], [5.134, 10.285, 23.883], [1.632, 7.843, 23.835], [8.637, 5.031, 23.889], [5.076, 5.322, 18.185], [3.23, 3.024, 19.695], [6.885, 9.137, 23.462], [4.775, 4.77, 16.214], [1.635, 6.472, 22.365], [6.886, 0.105, 22.068], [3.383, 7.883, 21.879], [8.539, 6.655, 20.182], [10.04, 7.951, 16.115], [3.601, 8.773, 16.156], [8.593, 5.253, 12.363], [5.821, 2.408, 12.17], [1.207, 0.788, 14.205], [6.802, 9.52, 18.324], [10.346, 1.496, 18.217], [7.979, 1.208, 15.427], [8.667, 9.145, 19.934], [2.996, 5.592, 14.633], [6.7, 6.772, 18.21], [8.617, 5.977, 16.306], [5.036, 0.308, 16.53], [4.407, 2.347, 15.756], [10.07, 2.47, 15.05], [6.825, 5.175, 15.054], [1.81, 6.916, 16.242]]}, "structure_after_r2SCAN": {"cell_angstrom": [10.5, 10.5, 29.0], "elements": "O Si Si Si O O O Si O O O Si Si O Si O Si Si Si O Si O O Si O O O Si Si O O O O O Si O O Si O O Si O O O O Si O O Si O O O O Si O Si O O O Si Si O O Si O O O O O O O O O O O O O O O Hf O O O Hf O O O Hf O O Hf O Hf O O O O Hf O O O Hf O O Hf O O Hf Hf Hf O O O Hf O Hf O O O O O Hf Hf Hf Hf O O O Hf Hf O O Hf O O O Hf Hf Hf O Hf O O O Sr Sr O Sr Nd O O Sr O Sr O O O Nd O Sr O", "tags": "00111100000110111001000110100110001110100111110011010100111110001101111012212111111212121221211121122221122121122121221212122111122212221121222111111111111111111", "positions_angstrom": [[3.377, 3.662, 5.789], [4.443, 4.417, 6.772], [6.924, 6.273, 9.0], [3.81, 10.3, 12.657], [9.598, 10.271, 13.695], [2.248, 8.002, 10.857], [4.053, 10.207, 8.237], [3.452, 9.07, 7.234], [10.32, 10.194, 5.602], [0.429, 7.787, 6.885], [9.6, 4.135, 7.1], [5.156, 7.665, 13.189], [4.76, 10.021, 9.757], [0.727, 4.237, 5.145], [7.86, 6.746, 11.898], [4.028, 0.247, 11.022], [0.688, 7.694, 10.969], [1.226, 7.245, 8.234], [0.24, 4.218, 8.219], [2.058, 3.173, 14.665], [5.361, 7.169, 6.717], [0.87, 9.965, 8.057], [9.397, 2.346, 5.111], [9.206, 9.377, 12.46], [0.322, 1.446, 10.055], [4.699, 8.564, 6.33], [8.287, 1.942, 10.59], [9.644, 3.925, 5.513], [10.428, 0.563, 8.732], [3.975, 6.939, 12.307], [8.98, 10.362, 9.135], [4.219, 6.012, 6.65], [7.773, 5.666, 7.744], [6.551, 6.678, 5.725], [0.587, 3.765, 15.159], [4.29, 3.65, 10.985], [9.954, 3.843, 9.548], [0.819, 9.331, 6.557], [3.912, 1.219, 13.411], [2.749, 7.837, 8.072], [1.814, 3.294, 5.991], [8.66, 7.867, 12.767], [5.121, 9.278, 12.918], [6.416, 6.799, 12.576], [7.792, 6.906, 10.264], [3.684, 7.327, 10.754], [6.019, 4.172, 6.38], [0.948, 5.666, 8.33], [7.866, 0.352, 10.184], [6.3, 0.194, 9.726], [9.992, 1.498, 7.479], [0.019, 9.018, 11.586], [1.41, 1.772, 5.581], [4.496, 4.599, 9.766], [2.364, 9.515, 6.106], [7.235, 5.285, 6.235], [6.08, 5.082, 9.681], [2.468, 9.619, 13.164], [0.251, 7.728, 9.43], [9.8, 2.635, 10.584], [10.156, 4.978, 12.484], [4.112, 3.984, 8.297], [5.928, 7.349, 8.245], [10.37, 1.303, 5.897], [0.386, 6.224, 11.668], [10.245, 3.394, 11.951], [1.483, 3.366, 7.589], [8.008, 10.059, 11.577], [4.735, 8.449, 10.206], [0.306, 4.977, 13.952], [3.648, 5.998, 9.876], [8.346, 4.826, 5.118], [1.881, 0.281, 16.022], [3.41, 5.445, 21.81], [10.408, 0.194, 21.806], [8.638, 1.591, 20.002], [6.908, 7.972, 21.619], [6.862, 4.308, 17.642], [6.249, 2.801, 14.318], [3.601, 8.101, 19.53], [5.134, 6.764, 19.968], [1.365, 4.176, 19.48], [1.702, 1.576, 19.924], [10.409, 3.971, 23.195], [0.48, 9.556, 18.572], [8.657, 2.677, 23.566], [8.81, 4.062, 19.197], [1.659, 1.308, 22.089], [5.174, 4.051, 19.509], [5.158, 7.93, 23.575], [3.41, 3.97, 23.192], [5.185, 9.319, 19.852], [5.16, 1.307, 22.089], [10.279, 6.727, 17.989], [1.721, 7.095, 19.784], [7.108, 1.601, 17.873], [3.407, 2.718, 21.606], [8.702, 0.172, 18.314], [5.263, 1.586, 19.908], [1.663, 5.117, 23.626], [3.409, 0.192, 21.803], [8.659, 6.563, 22.106], [1.658, 2.677, 23.56], [0.793, 4.494, 16.562], [1.726, 5.941, 17.75], [8.659, 10.374, 23.623], [10.41, 5.447, 21.814], [6.864, 8.167, 19.514], [10.408, 9.227, 23.202], [1.674, 0.583, 18.004], [3.69, 7.079, 17.805], [5.159, 2.676, 23.561], [10.401, 2.722, 21.608], [8.388, 5.682, 17.936], [5.159, 5.116, 23.625], [10.283, 7.989, 19.564], [10.4, 7.974, 21.62], [8.656, 7.931, 23.581], [3.267, 9.757, 18.328], [6.908, 2.72, 21.607], [4.952, 7.243, 14.686], [8.658, 1.31, 22.092], [6.959, 2.954, 19.35], [5.161, 6.559, 22.103], [6.91, 3.969, 23.194], [9.05, 10.036, 16.522], [3.226, 4.631, 18.083], [3.412, 1.902, 17.902], [5.22, 0.293, 18.333], [3.409, 9.225, 23.198], [6.911, 5.445, 21.811], [1.66, 10.372, 23.62], [10.387, 2.881, 19.537], [5.158, 10.372, 23.621], [1.656, 7.931, 23.573], [8.661, 5.118, 23.627], [5.1, 5.427, 17.972], [3.259, 3.157, 19.477], [6.909, 9.225, 23.201], [4.706, 4.74, 16.026], [1.659, 6.56, 22.103], [6.91, 0.192, 21.806], [3.407, 7.97, 21.618], [8.557, 6.744, 19.916], [9.994, 7.955, 15.77], [3.551, 8.878, 15.972], [8.55, 5.328, 12.353], [5.715, 2.272, 12.108], [1.199, 0.958, 14.087], [6.866, 9.626, 18.106], [10.378, 1.639, 17.949], [7.932, 1.305, 15.36], [8.675, 9.237, 19.742], [2.991, 5.631, 14.516], [6.734, 6.864, 17.936], [8.628, 5.971, 16.021], [5.067, 0.368, 16.304], [4.296, 2.373, 15.59], [10.028, 2.588, 14.922], [6.768, 5.117, 14.912], [1.784, 7.014, 16.032]]}, "notes_on_the_results": {"known_limit": "Where our DFT code holds a lanthanide's 4f shell in the core, it uses pslibrary's PAW files with an added f projector. That projector was set by agreement with VASP, so a repeat in VASP isn't wholly independent. "}, "run_times": ["melt and quench of 2 cells with the learned potential PET-MAD, 64 runs (161 atoms): 1,930 to 5,712 s each on 4 vCPUs (AMD EPYC, Intel Xeon).", "r²SCAN relaxation in our DFT code, 128 runs (161 atoms): 146 to 1,354 s each on 16 vCPUs (AMD EPYC, Intel Xeon).", "HSE06 single point in our DFT code, 4 runs (161 atoms): 535 to 1,103 s each on 16 vCPUs (AMD EPYC, Intel Xeon)."]}